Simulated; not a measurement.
{"formula": "Li5NCl2", "space_group": "R-3m", "property": "Seebeck coefficient against doping and temperature", "of": {"carriers": "electrons"}, "method": {"name": "Boltzmann equation at a constant relaxation time, on HSE06's bands with spin–orbit coupling, as our own script fitted them to its levels and r²SCAN's", "program": "The DFT code and BoltzTraP2 26.3.1", "known_error": "In our only tests with gaps over 1 eV in r²SCAN, on three oxides and TiCoSb, whose gaps reach 2.2 eV, it fell short of all 14 measured coefficients, typically by a third. Our checks add no k-points between the lines that a note describes, so a value can occasionally be off by several times what they show, above all where many bands cross near an edge, as in a supercell."}, "notes": ["Each mass is that of one parabolic band with as many electrons and the same conductivity or Seebeck coefficient.", "The values without an axis are for grains of all orientations side by side.", "While one sign of carrier conducts, the coefficient depends on how the relaxation time changes with energy, and not on its length. The second set of values has scattering in proportion to the density of states, which in doped crystals missed measurements by more, nearly always falling short, and sometimes had the wrong sign.", "The highest power factor is sought among the dopings of 10¹⁷ to 10²¹ per cm³ that give the coefficient the carriers' own sign, and leave the Fermi level within 0.5 eV of the gap.", "Doping only moves the Fermi level in the static crystal's bands, which is crude at 10²¹ per cm³. Phonon drag and polarons are left out, and whether the crystal can be so doped or so heated isn't calculated.", "The remaining notes are on the crystal's structure and ground state.", "The gap in r²SCAN is typically 20 to 30% too narrow, by our tests."], "values": {"net_doping_per_cm3": [1e+18, 1e+19, 1e+20, 1e+21], "seebeck_coefficient_microvolt_per_K": {"300 K": [-497, -302, -131, -36], "600 K": [-596, -399, -211, -70], "900 K": [-653, -455, -262, -100]}, "seebeck_coefficient_with_scattering_by_density_of_states_microvolt_per_K": {"300 K": [-444, -250, -87, -19], "600 K": [-537, -340, -158, -39], "900 K": [-593, -396, -206, -59]}, "seebeck_coefficient_by_axis_microvolt_per_K": {"a": {"300 K": [-497, -302, -132, -36], "600 K": [-597, -399, -212, -71], "900 K": [-654, -456, -263, -102]}, "c": {"300 K": [-496, -301, -130, -36], "600 K": [-595, -397, -209, -69], "900 K": [-651, -453, -260, -97]}}, "conductivity_over_relaxation_time_1e18_per_ohm_m_s": {"300 K": [0.061, 0.61, 6.0, 54], "600 K": [0.059, 0.59, 5.8, 53], "900 K": [0.057, 0.57, 5.7, 52]}, "conductivity_over_relaxation_time_by_axis_1e18_per_ohm_m_s": {"a": {"300 K": [0.055, 0.55, 5.4, 50], "600 K": [0.054, 0.54, 5.3, 49], "900 K": [0.052, 0.52, 5.2, 48]}, "c": {"300 K": [0.072, 0.72, 7.1, 63], "600 K": [0.07, 0.7, 6.9, 62], "900 K": [0.067, 0.67, 6.6, 60]}}, "fermi_level_above_the_conduction_band_bottom_eV": {"300 K": [-0.08, -0.02, 0.07, 0.31], "600 K": [-0.22, -0.1, 0.04, 0.3], "900 K": [-0.39, -0.21, -0.02, 0.28]}, "conductivity_mass_in_electron_masses": {"300 K": [0.46, 0.46, 0.47, 0.52], "600 K": [0.48, 0.48, 0.48, 0.53], "900 K": [0.49, 0.49, 0.5, 0.54]}, "seebeck_mass_in_electron_masses": {"300 K": [1.0, 1.0, 1.1, 1.2], "600 K": [1.1, 1.1, 1.1, 1.2], "900 K": [1.1, 1.1, 1.2, 1.2]}, "highest_power_factor_over_relaxation_time_1e10_W_per_m_K2_s": {"300 K": 10, "600 K": 31, "900 K": 55}, "doping_at_that_power_factor_per_cm3": {"300 K": 2e+20, "600 K": 3e+20, "900 K": 5e+20}, "seebeck_coefficient_at_that_power_factor_microvolt_per_K": {"300 K": -107, "600 K": -126, "900 K": -137}, "gap_of_these_bands_eV": 3.12}, "structure": {"cell": {"a": 3.623, "c": 28.568}, "sites": [["Li", "3a", 0, 0, 0], ["Li", "6c", 0, 0, 0.1741], ["Li", "6c", 0, 0, 0.4333], ["N", "3b", 0, 0, 0.5], ["Cl", "6c", 0, 0, 0.2817]], "relaxed_in": "r²SCAN", "starting_structure": "a calculated one from the Materials Project"}, "ground_state": {"method": "r²SCAN", "program": "dft", "energy_above_hull_meV_per_atom": 0, "magnetic_order": "none"}, "notes_on_the_results": {"notes": ["The bands are r²SCAN's, corrected by a fit to HSE06's own levels at 58 k-points. Near the edges the fit misses a point that is left out of it by about 1 meV, on average.", "The bands have a gap of 3.12 eV, against a gap of 2.55 eV in r²SCAN with spin–orbit coupling.", "Within 0.3 eV of their bottom, the conduction bands have minima at the zone-boundary point k = (0.5, 0, 0.5) (3 valleys) and at Γ (one valley, 0.07 eV higher). Here k is in the reciprocal axes of the conventional cell. Valleys with a barrier of under 15 meV between them count as one. Where two bands cross, the interpolation can make the crossing look like a valley.", "The sums count the calculated bands' states within 1.2 eV of the band edges, with BoltzTraP2's limit on the Fermi function's argument (fd._FD_XMAX) set to 60. For the second set, our script finds the mean squared velocity at each energy in bins of 0.005 meV, on up to eight randomly shifted k-meshes.", "BoltzTraP2 interpolated the bands from 436 k-points that symmetry leaves distinct, and misses further points near the edges by about 1 meV. The crystal's lattice planes lie up to 9.5 Å apart, so each k-point near a band edge was put on a line of 12 across the zone, at right angles to those planes. As a check, the sums were repeated with lines of half as many, and with a Fourier series that is smoother from one line to the next, each time with other random shifts. That changes the given tables of Seebeck coefficients and conductivities by 1% or less, with a coefficient's size taken as at least 86 μV/K and at most 500."]}, "run_times": {"this_property": ["r²SCAN+SOC single point with band energies, 3 runs (8 atoms, 100 k-points): from 5 s (bands at 49 k-points) to 11 s (bands at 112 k-points) on 16 vCPUs (AMD EPYC), summing to 24 s.", "r²SCAN+SOC single point with band energies, 2 runs (8 atoms, 100 k-points): 8 s (bands at 10 k-points) and 9 s (bands at 3 k-points) on 4 vCPUs (Intel Xeon).", "Gaussian-process model of a hybrid's correction to the bands, 3 runs: 2 s each on 4 vCPUs (AMD EPYC), summing to 6 s.", "HSE06+SOC single point with band energies, 2 runs (8 atoms, 50 k-points, light settings): 23 s (bands at 20 k-points) and 34 s (bands at 28 k-points) on 16 vCPUs (AMD EPYC).", "r²SCAN+SOC single point with band energies, 2 runs (8 atoms, 100 k-points): 17 s (bands at 145 k-points) and 18 s (bands at 146 k-points) on 16 vCPUs (Intel Xeon).", "BoltzTraP2, band interpolation and Boltzmann transport, 3 runs (8 atoms, 4 bands): from 10 s (300 irreducible k-points) to 12 s (436 irreducible k-points) on 4 vCPUs (AMD EPYC), summing to 32 s.", "BoltzTraP2, band interpolation and search for valleys (8 atoms, 4 bands, 151 irreducible k-points): 4 s on 4 vCPUs (AMD EPYC).", "Together these used 35 vCPU-minutes."]}}